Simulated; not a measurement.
{"material": "amorphous Lu₀.₈Hf₀.₂O₁.₆ on monolayer WS₂", "family": "amorphous insulators on monolayer channels", "design": {"channel": "WS2", "host": "Lu", "guest": "Hf", "share": 0.2, "nitrogen": 0}, "what": "one periodic stack of amorphous Lu₀.₈Hf₀.₂O₁.₆ and monolayer WS₂, with two interfaces", "formula": "Hf8Lu32W12H8O68S24", "method": "A stack is periodic, with one perfect trigonal prismatic sheet of 12 formula units between the two faces of a film of the insulator. The film was melted and quenched alone by the learned potential PET-MAD, with every mass set to 25 u, and four hydrogens on each face, which extra anions balance (two H₂O in an oxide). Restraints kept it within 21 Å, the anions apart, and each hydrogen on an anion near its face. That potential, with D3's dispersion, laid the sheet on the film and set the stack's height. Then r²SCAN+rVV10 relaxed its atoms for up to about eight steps at Γ, and r²SCAN at one other k-point lined up the sheet and the film's middle by the potentials at their atoms. The insulator's edges are medians over 6 cells of the glass alone, which PET-MAD quenched and r²SCAN relaxed. They are from PBE0 with 1/ε∞ of exact exchange, in one snapshot of PET-MAD's zero-point and 300 K vibrations. The sheet is cut from the 2H crystal, as r²SCAN+rVV10 relaxes that. Its edges are the free sheet's in HSE06, each moved as spin–orbit coupling moves r²SCAN's. The code is our DFT code, but for the crystal, the spin–orbit shifts and the glass's ε∞, which are VASP's.", "check_against_measurements": {"summary": "This method failed its check, against 20 barriers for holes by photoemission on MoS₂ and WS₂ of one or more layers. A change of insulator was 1.31 eV off (root mean square), where 0.5 was allowed and predicting no change gives 1.28. The values were 1.0 eV off, and the worst, one each of TiO₂ and ZnO, 2.5 eV. Three changes of channel on silica were 0.95 eV off, against 0.57. Six conduction edges by internal photoemission were from 0.4 eV too low to 1.4 eV too high. These figures are from before hydrogen was tethered to the anions in the melt. The channel's gap, which the barrier for electrons subtracts, is unchecked, as are the density, the permittivity and the bonds.", "properties": {}}, "caveats": ["The barriers rest on the dipoles of the film's faces, which the potential and the assumed amount of hydrogen set, and the standard errors leave that out. The potential feels no long-range field, and nothing keeps a film unpolarised. So a stack's barriers are for the film's middle, between faces whose own can differ by 2 eV. An insulator that is grown on a sheet may meet it quite differently, and its screening of the sheet's gap isn't included.", "A stack has a gap if r²SCAN gives it over 0.3 eV at its one k-point. The others are averaged in, and the mean is unsound if they are the majority.", "By our own rule, a cell is partly crystallised if its cations' strongest Bragg peak is over half a perfect crystal's. Glassy ones have 0.15 to 0.4 of it, and some lie between.", "The hybrid's gaps of these glasses can miss those of real films by about 2 eV either way. Silica's is 9.9 eV against a measured 8.9 (Afanas'ev and Stesmans, 2000).", "The quick quench leaves defects in some films, such as molecules of water, or silicon with under four anions."], "this_stack": {"electron_barrier_ev": 2.79, "hole_barrier_ev": 0.935, "r2scan_gap_at_one_k_point_ev": 1.567}, "mean_of_all_stacks": {"electron_barrier_ev": 2.719, "hole_barrier_ev": 1.005, "percent_with_a_gap": 100.0}, "partly_crystallised": false, "strongest_bragg_peak_of_the_cations": 0.419, "closest_pair_across_without_hydrogen": {"atoms": "S–O", "angstrom": 2.93}, "hydrogens_on_no_anion": 0, "oxygens_with_two_or_more_hydrogens": 0, "quench_ps": 15.0, "structure_from_learned_potential": {"lattice_angstrom": [[10.97, 0.0, 0.0], [-5.485, 9.5, 0.0], [0.0, 0.0, 23.209]], "sites_fractional": [["W", 0.1949, 0.6895, 0.0617], ["S", 0.8623, 0.3558, 0.993], ["S", 0.8615, 0.3568, 0.1283], ["W", 0.362, 0.0227, 0.0607], ["S", 0.0298, 0.6904, 0.9935], ["S", 0.0276, 0.6894, 0.1283], ["W", 0.1956, 0.1901, 0.0612], ["S", 0.8609, 0.856, 0.9944], ["S", 0.8637, 0.8576, 0.1294], ["W", 0.3595, 0.5203, 0.0636], ["S", 0.0281, 0.1891, 0.9942], ["S", 0.0289, 0.1899, 0.1288], ["W", 0.5285, 0.8582, 0.0636], ["S", 0.1964, 0.5228, 0.9949], ["S", 0.1927, 0.5221, 0.1296], ["W", 0.5282, 0.3572, 0.06], ["S", 0.1949, 0.0231, 0.9941], ["S", 0.1961, 0.0235, 0.1282], ["W", 0.6977, 0.6916, 0.0627], ["S", 0.3616, 0.3583, 0.9939], ["S", 0.3626, 0.3545, 0.129], ["W", 0.8617, 0.0228, 0.0619], ["S", 0.5272, 0.6893, 0.9997], ["S", 0.529, 0.6891, 0.1309], ["W", 0.6967, 0.1898, 0.0609], ["S", 0.3631, 0.8552, 0.9944], ["S", 0.3606, 0.8577, 0.1295], ["W", 0.8632, 0.5227, 0.0602], ["S", 0.5299, 0.1902, 0.9933], ["S", 0.5296, 0.1918, 0.127], ["W", 0.0283, 0.8561, 0.0612], ["S", 0.6956, 0.5262, 0.9936], ["S", 0.6971, 0.5227, 0.1264], ["W", 0.0278, 0.3558, 0.0614], ["S", 0.6938, 0.0204, 0.9946], ["S", 0.6963, 0.025, 0.1296], ["O", 0.6117, 0.0109, 0.8193], ["O", 0.995, 0.7192, 0.4706], ["O", 0.389, 0.0331, 0.6315], ["O", 0.598, 0.7796, 0.767], ["Hf", 0.4419, 0.4305, 0.4046], ["Lu", 0.4628, 0.3224, 0.7187], ["O", 0.2152, 0.7715, 0.8291], ["Lu", 0.9276, 0.3552, 0.5112], ["O", 0.5471, 0.8682, 0.3222], ["O", 0.2772, 0.2621, 0.369], ["Lu", 0.2031, 0.3407, 0.7674], ["Lu", 0.4137, 0.8289, 0.6065], ["O", 0.9316, 0.5505, 0.7292], ["O", 0.0674, 0.9313, 0.587], ["Lu", 0.4429, 0.79, 0.8221], ["O", 0.4466, 0.0787, 0.255], ["Lu", 0.9778, 0.6886, 0.5655], ["O", 0.2268, 0.8165, 0.5605], ["Lu", 0.5759, 0.2767, 0.2995], ["O", 0.6793, 0.5419, 0.7294], ["O", 0.2468, 0.1942, 0.5822], ["O", 0.2037, 0.8622, 0.3791], ["O", 0.328, 0.0054, 0.475], ["Hf", 0.7749, 0.4785, 0.6628], ["O", 0.6192, 0.4119, 0.866], ["O", 0.1139, 0.5691, 0.5222], ["Lu", 0.1884, 0.4316, 0.632], ["O", 0.0646, 0.3998, 0.431], ["Lu", 0.6204, 0.5777, 0.8271], ["O", 0.8338, 0.7673, 0.8134], ["Lu", 0.6644, 0.6191, 0.3078], ["O", 0.5142, 0.8194, 0.5266], ["Lu", 0.4611, 0.6202, 0.7108], ["Lu", 0.2357, 0.0625, 0.4058], ["O", 0.9356, 0.1884, 0.3494], ["Lu", 0.6045, 0.6943, 0.5516], ["O", 0.302, 0.6634, 0.4319], ["O", 0.815, 0.9245, 0.5521], ["O", 0.1026, 0.8476, 0.7288], ["O", 0.4736, 0.1904, 0.5387], ["Lu", 0.7731, 0.9533, 0.6484], ["O", 0.7116, 0.2746, 0.6907], ["O", 0.57, 0.3804, 0.6278], ["O", 0.3718, 0.8701, 0.743], ["O", 0.544, 0.366, 0.4624], ["O", 0.1801, 0.8163, 0.272], ["Lu", 0.7739, 0.5326, 0.4355], ["Lu", 0.5714, 0.0464, 0.7272], ["Lu", 0.8043, 0.9641, 0.7921], ["O", 0.6976, 0.1829, 0.5239], ["O", 0.5313, 0.6886, 0.8749], ["O", 0.018, 0.9751, 0.3754], ["Lu", 0.7059, 0.0042, 0.4962], ["O", 0.5925, 0.4487, 0.2473], ["O", 0.5562, 0.9937, 0.4319], ["O", 0.7643, 0.6515, 0.5163], ["O", 0.431, 0.4425, 0.7818], ["Lu", 0.0015, 0.7721, 0.3336], ["O", 0.4894, 0.6009, 0.351], ["O", 0.2409, 0.1524, 0.7404], ["Hf", 0.2563, 0.5125, 0.4933], ["O", 0.3563, 0.075, 0.8695], ["Hf", 0.0369, 0.1176, 0.5525], ["Lu", 0.2072, 0.7712, 0.4656], ["Lu", 0.8862, 0.2905, 0.75], ["O", 0.8896, 0.9049, 0.7129], ["O", 0.9391, 0.5584, 0.36], ["O", 0.6125, 0.0095, 0.6314], ["O", 0.0821, 0.4097, 0.712], ["Hf", 0.5486, 0.1653, 0.4582], ["O", 0.3725, 0.5253, 0.5673], ["O", 0.2986, 0.5885, 0.7774], ["Lu", 0.516, 0.7652, 0.4129], ["O", 0.4538, 0.1324, 0.3717], ["O", 0.8175, 0.3102, 0.8354], ["O", 0.7731, 0.3265, 0.4313], ["Lu", 0.3811, 0.9313, 0.3232], ["O", 0.0999, 0.0492, 0.48], ["Lu", 0.4335, 0.3619, 0.5467], ["O", 0.8535, 0.4517, 0.5857], ["Lu", 0.0966, 0.0199, 0.6759], ["O", 0.9247, 0.1525, 0.4869], ["O", 0.8036, 0.7056, 0.387], ["O", 0.6114, 0.44, 0.3608], ["O", 0.7764, 0.0729, 0.7226], ["Hf", 0.9009, 0.3595, 0.3639], ["Hf", 0.2756, 0.0218, 0.5608], ["Lu", 0.17, 0.6561, 0.7346], ["O", 0.492, 0.5906, 0.4665], ["O", 0.7632, 0.2859, 0.3029], ["Lu", 0.8353, 0.9658, 0.3389], ["O", 0.9907, 0.1894, 0.7978], ["O", 0.2882, 0.6501, 0.6596], ["O", 0.5838, 0.7468, 0.6378], ["Lu", 0.6094, 0.1958, 0.6044], ["O", 0.4929, 0.1691, 0.7691], ["O", 0.7442, 0.8992, 0.424], ["O", 0.8406, 0.8128, 0.2833], ["Lu", 0.0805, 0.2173, 0.4165], ["Lu", 0.5885, 0.2175, 0.8545], ["Hf", 0.89, 0.7252, 0.7384], ["O", 0.3255, 0.399, 0.6819], ["O", 0.8729, 0.6852, 0.645], ["O", 0.0926, 0.3324, 0.553], ["Lu", 0.2786, 0.9883, 0.7849], ["O", 0.9938, 0.1259, 0.6365], ["Lu", 0.8961, 0.8503, 0.4624], ["O", 0.2781, 0.3443, 0.4711], ["H", 0.4338, 0.0611, 0.2143], ["H", 0.5174, 0.7875, 0.2975], ["H", 0.6084, 0.4587, 0.2063], ["H", 0.1744, 0.8131, 0.2306], ["H", 0.3071, 0.0519, 0.9058], ["H", 0.5136, 0.6719, 0.9157], ["H", 0.1539, 0.7334, 0.8619], ["H", 0.8659, 0.2722, 0.8572]]}, "structure_after_r2scan": {"lattice_angstrom": [[10.97, 0.0, 0.0], [-5.485, 9.5, 0.0], [0.0, 0.0, 23.209]], "sites_fractional": [["W", 0.2625, 0.7486, 0.0611], ["S", 0.9288, 0.4147, 0.9928], ["S", 0.9287, 0.4154, 0.1286], ["W", 0.4289, 0.0812, 0.0615], ["S", 0.0959, 0.7495, 0.9934], ["S", 0.0949, 0.7473, 0.1284], ["W", 0.2622, 0.2496, 0.0614], ["S", 0.929, 0.9154, 0.9938], ["S", 0.9292, 0.9157, 0.1297], ["W", 0.4298, 0.5826, 0.0612], ["S", 0.0953, 0.2483, 0.9936], ["S", 0.0957, 0.2493, 0.1291], ["W", 0.5963, 0.9159, 0.0623], ["S", 0.2622, 0.582, 0.9936], ["S", 0.2624, 0.5818, 0.1287], ["W", 0.5955, 0.4152, 0.0601], ["S", 0.2612, 0.082, 0.995], ["S", 0.2622, 0.0823, 0.1293], ["W", 0.7634, 0.7493, 0.0619], ["S", 0.4287, 0.4153, 0.9931], ["S", 0.4292, 0.4157, 0.1283], ["W", 0.9292, 0.082, 0.0617], ["S", 0.5987, 0.7518, 0.9951], ["S", 0.596, 0.7483, 0.1298], ["W", 0.7626, 0.2486, 0.061], ["S", 0.4302, 0.9149, 0.9938], ["S", 0.4281, 0.9144, 0.1293], ["W", 0.9288, 0.5811, 0.0604], ["S", 0.5949, 0.2469, 0.9929], ["S", 0.596, 0.2489, 0.1283], ["W", 0.0948, 0.915, 0.0618], ["S", 0.762, 0.5827, 0.9928], ["S", 0.7635, 0.5816, 0.1279], ["W", 0.0951, 0.4151, 0.0611], ["S", 0.7622, 0.0811, 0.9938], ["S", 0.7632, 0.0833, 0.1295], ["O", 0.595, 0.989, 0.8217], ["O", 0.9738, 0.7039, 0.4685], ["O", 0.3613, 0.0154, 0.6307], ["O", 0.5762, 0.7552, 0.7716], ["Hf", 0.4201, 0.4122, 0.4037], ["Lu", 0.4378, 0.2995, 0.7181], ["O", 0.1902, 0.7468, 0.8297], ["Lu", 0.9038, 0.3372, 0.5115], ["O", 0.5469, 0.8573, 0.3196], ["O", 0.2553, 0.2465, 0.3678], ["Lu", 0.1826, 0.3257, 0.7679], ["Lu", 0.3852, 0.8128, 0.6062], ["O", 0.9062, 0.5262, 0.7311], ["O", 0.0414, 0.9129, 0.5863], ["Lu", 0.4205, 0.7681, 0.8235], ["O", 0.4407, 0.0604, 0.2571], ["Lu", 0.9537, 0.6703, 0.5644], ["O", 0.2013, 0.8004, 0.5598], ["Lu", 0.5589, 0.2645, 0.299], ["O", 0.6549, 0.525, 0.7299], ["O", 0.2235, 0.1792, 0.5814], ["O", 0.1879, 0.8505, 0.3798], ["O", 0.3083, 0.9903, 0.4748], ["Hf", 0.7512, 0.46, 0.6627], ["O", 0.6003, 0.396, 0.8721], ["O", 0.0907, 0.5524, 0.5215], ["Lu", 0.1703, 0.4148, 0.6312], ["O", 0.0428, 0.3839, 0.4309], ["Lu", 0.5954, 0.5565, 0.8284], ["O", 0.8109, 0.7464, 0.8159], ["Lu", 0.65, 0.6074, 0.308], ["O", 0.4905, 0.8063, 0.5268], ["Lu", 0.4455, 0.6031, 0.7106], ["Lu", 0.2138, 0.0477, 0.406], ["O", 0.9163, 0.1741, 0.3483], ["Lu", 0.5839, 0.6823, 0.5508], ["O", 0.282, 0.6474, 0.4309], ["O", 0.7896, 0.9078, 0.5504], ["O", 0.0795, 0.8245, 0.7306], ["O", 0.4506, 0.175, 0.5388], ["Lu", 0.7505, 0.9362, 0.6485], ["O", 0.6882, 0.256, 0.6912], ["O", 0.5469, 0.3616, 0.6284], ["O", 0.3518, 0.8512, 0.745], ["O", 0.523, 0.3488, 0.4617], ["O", 0.1783, 0.8076, 0.2751], ["Lu", 0.7526, 0.5175, 0.4349], ["Lu", 0.552, 0.0282, 0.7286], ["Lu", 0.7851, 0.9487, 0.7932], ["O", 0.6709, 0.1609, 0.523], ["O", 0.4868, 0.6471, 0.8797], ["O", 0.9975, 0.9606, 0.3755], ["Lu", 0.6805, 0.9854, 0.4922], ["O", 0.5968, 0.4429, 0.2442], ["O", 0.5264, 0.9733, 0.4249], ["O", 0.743, 0.6349, 0.5159], ["O", 0.4081, 0.4148, 0.7843], ["Lu", 0.9893, 0.7589, 0.3328], ["O", 0.4664, 0.5792, 0.3486], ["O", 0.2174, 0.129, 0.7407], ["Hf", 0.2333, 0.4958, 0.4924], ["O", 0.3476, 0.0423, 0.8715], ["Hf", 0.0123, 0.0996, 0.5526], ["Lu", 0.1864, 0.7548, 0.4652], ["Lu", 0.8656, 0.279, 0.749], ["O", 0.8645, 0.8827, 0.7141], ["O", 0.9224, 0.5441, 0.3578], ["O", 0.5845, 0.9882, 0.6346], ["O", 0.0621, 0.3932, 0.7113], ["Hf", 0.5254, 0.1513, 0.4585], ["O", 0.3512, 0.5104, 0.5666], ["O", 0.2781, 0.5682, 0.7773], ["Lu", 0.4947, 0.7419, 0.4091], ["O", 0.4363, 0.1273, 0.373], ["O", 0.7981, 0.2913, 0.8369], ["O", 0.7542, 0.313, 0.4322], ["Lu", 0.3822, 0.9267, 0.3329], ["O", 0.0803, 0.0328, 0.4809], ["Lu", 0.4116, 0.3467, 0.5469], ["O", 0.8289, 0.431, 0.5855], ["Lu", 0.0719, 0.9956, 0.676], ["O", 0.9011, 0.1351, 0.4859], ["O", 0.7861, 0.6907, 0.385], ["O", 0.5929, 0.4259, 0.3599], ["O", 0.7575, 0.0565, 0.7237], ["Hf", 0.8825, 0.3455, 0.3648], ["Hf", 0.2501, 0.0064, 0.5594], ["Lu", 0.1476, 0.6352, 0.7349], ["O", 0.4726, 0.5742, 0.465], ["O", 0.7412, 0.267, 0.3045], ["Lu", 0.815, 0.9515, 0.3367], ["O", 0.9697, 0.1769, 0.7995], ["O", 0.2698, 0.6342, 0.66], ["O", 0.5681, 0.7269, 0.6384], ["Lu", 0.5844, 0.1756, 0.6046], ["O", 0.4721, 0.1509, 0.7705], ["O", 0.7216, 0.8809, 0.4215], ["O", 0.8275, 0.7999, 0.2809], ["Lu", 0.0585, 0.201, 0.4163], ["Lu", 0.5717, 0.2023, 0.8535], ["Hf", 0.8659, 0.7037, 0.7403], ["O", 0.3051, 0.3816, 0.6828], ["O", 0.8578, 0.6667, 0.6464], ["O", 0.0698, 0.3149, 0.5527], ["Lu", 0.2572, 0.9665, 0.7852], ["O", 0.9706, 0.1048, 0.6367], ["Lu", 0.8758, 0.8354, 0.4616], ["O", 0.257, 0.3287, 0.4704], ["H", 0.3703, 0.0277, 0.2276], ["H", 0.516, 0.7924, 0.2876], ["H", 0.6371, 0.4611, 0.2062], ["H", 0.1753, 0.7891, 0.2344], ["H", 0.2957, 0.0068, 0.9066], ["H", 0.4327, 0.5916, 0.912], ["H", 0.1222, 0.7047, 0.8603], ["H", 0.8425, 0.2417, 0.8531]]}, "definitions": "The barrier for holes is the channel's valence edge less the insulator's, and that for electrons is the insulator's conduction edge less the channel's. By our own rule, the glass's valence edge passes over one filled level for every 20 anions, which in oxides usually puts it 0.2 to 0.7 eV under the highest, and with nitrogen can put it further. Its conduction edge passes over up to as many empty levels that are spread over fewer than ten atoms.", "run_times": ["r²SCAN and HSE06 on the channel in our DFT code, 2 runs (3 to 12 atoms): 22 to 28 s each on 16 vCPUs (AMD EPYC, Intel Xeon).", "melt, quench and vibrations of the glass with PET-MAD, 6 runs (104 atoms): 2,492 to 2,646 s each on 4 vCPUs (AMD EPYC).", "r²SCAN relaxation of the glass in our DFT code, 6 runs (104 atoms): 141 to 782 s each on 16 vCPUs (AMD EPYC, Intel Xeon).", "levels of the glass in our DFT code, once with HSE06 and twice with dielectric-dependent PBE0, 6 runs (104 atoms): 577 to 1,160 s each on 16 vCPUs (AMD EPYC, Intel Xeon).", "melt and quench of the film with PET-MAD, 16 runs (116 atoms): 1,221 to 2,185 s each on 4 vCPUs (AMD EPYC, Intel Xeon).", "relaxation of the sheet on the film with PET-MAD and D3, 16 runs (152 atoms): 418 to 865 s each on 4 vCPUs (AMD EPYC).", "r²SCAN+rVV10 relaxation of the stack in our DFT code, 15 runs (152 atoms): 86 to 176 s each on 16 vCPUs (AMD EPYC).", "r²SCAN+rVV10 relaxation of the stack in our DFT code, with no result as it stopped with an error, 2 runs: 186 to 272 s each on 16 vCPUs (AMD EPYC)."]}